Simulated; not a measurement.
{"formula": "Pd6InSb2", "space_group": "P-62m", "property": "electric field gradients and quadrupole couplings", "method": {"name": "r²SCAN", "program": "our DFT code", "known_error": "In our tests on 74 crystals, 83 quadrupole couplings of various elements lay typically 10% from the measured ones, and within 25% four times in five, though small ones can be far off."}, "notes": ["The gradients are for atoms at rest. Vzz is the tensor's principal value of largest size. A coupling is the size of eQVzz/h, for the isotope's tabulated quadrupole moment Q (Stone, IAEA, INDC(NDS)-0833, 2021). A site's number counts its element's sites in the structure's order.", "Spin–orbit coupling is left out, which can move the gradients at and beside In and Sb. In our tests it moved some heavy elements' by next to nothing, and Bi's in Bi₂Se₃ by over half."], "caution": "Some of these results are doubtful; see the notes after them.", "values": {"sites": {"Pd1": {"Vzz_1e21_V_per_m2": 3.0, "asymmetry": 0.92, "isotope": "105Pd", "quadrupole_coupling_size_MHz": 47.8, "highest_NQR_line_MHz": 12.8}, "Pd2": {"Vzz_1e21_V_per_m2": -3.99, "asymmetry": 0.67, "isotope": "105Pd", "quadrupole_coupling_size_MHz": 63.7, "highest_NQR_line_MHz": 17.8}, "In": {"Vzz_1e21_V_per_m2": 6.14, "asymmetry": 0.0, "isotope": "115In", "quadrupole_coupling_size_MHz": 115, "highest_NQR_line_MHz": 19.1}, "Sb": {"Vzz_1e21_V_per_m2": 17.6, "asymmetry": 0.0, "Vzz_axis": "along c", "isotope": "121Sb", "quadrupole_coupling_size_MHz": 230, "highest_NQR_line_MHz": 69.1}}}, "structure": {"cell": {"a": 7.371, "c": 3.287}, "sites": [["Pd", "3f", 0.3769, 0, 0], ["Pd", "3g", 0.7076, 0, 0.5], ["In", "1a", 0, 0, 0], ["Sb", "2d", "1/3", "2/3", 0.5]], "relaxed_in": "r²SCAN", "starting_structure": "a calculated one from the Alexandria database"}, "ground_state": {"method": "r²SCAN", "program": "our DFT code", "energy_above_hull_meV_per_atom": 14, "magnetic_order": "none"}, "notes_on_the_results": {"notes": ["By Löwdin's projections, Sb's p orbital along the axis of Vzz holds 0.99 electrons, and the two across it 1.14 each on average. These counts move charge from anions to cations, so they compare only between sites with like neighbours, and to about 0.03 electron. In our tests an imbalance of under 0.2 electron followed the gradient poorly.", "The gradient at Pd1 and Pd2 is what is left of large parts that cancel. In our repeats of gradients over 0.3 × 10²¹ V/m² that passed our other checks, our DFT code's and VASP's sizes differed by over a quarter at 3 of 36 sites of Pd and 12 of 55 of Pt.", "At Pd1, Pd2 and In, a coarser mesh of k-points may change the gradient by up to a quarter, or by 0.04 × 10²¹ V/m² where it is small.", "Where the asymmetry is near 1, Vzz's sign and axis say little."]}, "run_times": {"this_property": ["Our DFT code, r²SCAN single point with electric field gradients (9 atoms, 3,025 k-points): 22 s on 16 vCPUs (AMD EPYC).", "Our DFT code, r²SCAN single point with electric field gradients (9 atoms, 1,539 k-points): 41 s on 4 vCPUs (AMD EPYC).", "Our DFT code, r²SCAN single point (9 atoms, 735 k-points): 31 s on 4 vCPUs (AMD EPYC).", "Together these used 11 vCPU-minutes."]}}